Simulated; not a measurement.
{"formula": "CsIF4", "space_group": "I4/mcm", "property": "Bader charges", "method": {"name": "r²SCAN, with Bader's analysis of the density", "program": "our DFT code", "known_error": "In our tests on over 100 crystals, our DFT code's and VASP's mean charges of an element differed by 0.01 e in the median, and by about 0.3 e at most, in perchlorates, where our DFT code's match a calculation with all the electrons."}, "notes": ["A Bader charge is not an oxidation state: in a salt it's usually smaller, and in an alloy it also counts how the atoms share the space.", "Our own script averages the atoms' charges, and gives any maximum of the density on a bond between two like atoms of a non-metal or metalloid to those atoms.", "The values leave out spin–orbit coupling.", "The remaining notes are on the crystal's structure and ground state.", "The gap of a halide in r²SCAN is typically 25 to 35% too narrow, by our tests."], "structure": {"cell": {"a": 6.83, "c": 12.318}, "sites": [["Cs", "4a", 0, 0, 0.25], ["I", "4d", 0, 0.5, 0], ["F", "16l", 0.1487, 0.6487, 0.1175]], "relaxed_in": "r²SCAN", "starting_structure": "a calculated one, made by putting other elements into a structure from the Materials Project or the Crystallography Open Database and relaxing it with the learned potential PET-OMat"}, "values": {"mean_charges_e": {"Cs": 0.95, "I": 1.9, "F": -0.71}, "mean_basin_volumes_Å3": {"Cs": 36.6, "I": 25.8, "F": 18.1}}, "ground_state": {"method": "r²SCAN", "program": "our DFT code", "energy_above_hull_meV_per_atom": 0, "magnetic_order": "none"}, "notes_on_the_results": {"notes": ["The basins leave out 6% of the cell, where the density is under 0.001 electrons per bohr³."]}, "run_times": {"this_property": ["Our DFT code, r²SCAN single point with Bader charges (12 atoms, 147 k-points): 22 s on 4 vCPUs (Intel Xeon)."]}}